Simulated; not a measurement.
{"formula": "AcScPd2Ga2", "space_group": "P-3m1", "property": "optical response and colour of a metal", "method": {"name": "r²SCAN", "program": "dft", "known_error": "In our tests on 21 metals, its reflectance near 633 nm missed the measured one by 4 percentage points in the median, but by 19 to 28 in copper, TiN and AuAl₂, and in an earlier test by 38 in VN."}, "notes": ["The spectrum is that of independent particles, without local fields or spin–orbit coupling. The free electrons' damping isn't calculated, but taken as 0.1 eV. The transitions between bands are smeared by 0.1 eV, and their lifetimes, which would smooth peaks and dips, are left out.", "A reflectance is a flat surface's at normal incidence, and the colour is that of its mirror reflection in daylight. They and ε are means over polarisations. The film is free-standing and has that mean ε, and the sunlight is AM1.5G. The sphere is far smaller than the wavelength, and a value for a range is a mean over photon energy.", "The lowest plasmon is taken as the first energy at which ε₁ rises through zero with an ε₂ under 2, or under 5 if that zero is sharp. The strongest peak of energy loss can lie far higher. Over 8 eV ε₁ often grazes zero, so the plasmon can be many eV wide, and another zero could have counted. Its energy hasn't been tested against measurement."], "structure": {"cell": {"a": 4.485, "c": 7.218}, "sites": [["Ac", "1a", 0, 0, 0], ["Sc", "1b", 0, 0, 0.5], ["Pd", "2d", "1/3", "2/3", 0.3088], ["Ga", "2d", "1/3", "2/3", 0.6869]], "relaxed_in": "r²SCAN", "starting_structure": "a calculated one from the Alexandria database"}, "values": {"unscreened_plasma_energy_of_free_electrons_eV": 3.8, "least_unscreened_plasma_energy_over_polarisations_eV": 3.33, "polarisation_of_plasmon_and_onset": "across c", "lowest_plasmon_eV": 12.49, "interband_onset_eV": null, "reflectance_percent": {"450 nm": 43, "550 nm": 42, "633 nm": 48, "650 nm": 52}, "permittivity_at_633_nm": {"ε1": -2.3, "ε2": 10}, "interband_ε2": {"0.5 eV": 64, "0.75 eV": 52, "1 eV": 31, "1.25 eV": 25, "1.5 eV": 19, "2 eV": 10, "3 eV": 9.5, "5 eV": 7.3}, "plasmonic_quality_−ε1/ε2_at_633_nm": 0.23, "colour_CIELAB": {"L*": 71, "a*": 4, "b*": 1, "C*": 4}, "sunlight_absorbed_by_an_opaque_piece_percent": 43, "daylight_through_a_10_nm_film_percent": 39, "width_of_hyperbolic_range_eV": 0.0, "absorption_of_a_small_sphere_in_water_um2_per_um3": {"400 to 700 nm": 22, "700 to 1350 nm": 6.0}, "mean_interband_ε2_from_800_to_2500_nm": 37}, "ground_state": {"method": "r²SCAN", "program": "dft", "energy_above_hull_meV_per_atom": 0, "magnetic_order": "none"}, "notes_on_the_results": {"notes": ["The free electrons' plasma energy is 3.80 eV (4.0 across c and 3.3 along c). The plasmon is given for light polarised across c, where the crystal conducts best. That polarisation's ε₁ first rises through zero at 2.15 eV, but with an ε₂ of 8.8 that is too damped to count as a plasmon. The lowest zero that is sharp, or has little loss, is the plasmon at 12.49 eV.", "Up to 8 eV, the mean ε₂ of the transitions between bands has a local peak of 11 at 4.0 eV. For light polarised across c, the ε₂ of the transitions between bands is already over 1 at 0.3 eV, the lowest energy that is looked at, so no onset is given. A clear window, in which it stays under 1 just above the plasmon, is looked for only where the plasmon lies under 5 eV.", "At 633 nm, depending on the polarisation, it reflects 45% across c and 53% along c, a contrast of 8 points.", "The absorption of a small sphere of it in water has no strong, clear peak between 0.5 and 5 eV, but rises to 70 μm² per μm³ by 5 eV. The sphere's plasmon needs ε₁ near −3.5 and a small ε₂.", "From 2.46 eV to 3.50 eV, ε₁ is negative for one polarisation and positive for another, and that is the widest of several such stretches. But to count as hyperbolic it has to be larger in size than ε₂ in both, and no such range is 0.05 eV wide. Within that stretch it comes nearest at 3.04 eV, where ε is 2.7 + 9.5i across c and −3.6 + 9.4i along c."]}, "run_times": {"this_property": ["r²SCAN single point with independent-particle optics (6 atoms, 576 k-points, 64 empty bands, k·p interpolation between the k-points): 38 min on 4 vCPUs (Intel Xeon)."]}}